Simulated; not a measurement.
{"formula": "Sr2MgNi4Sn3", "space_group": "P-4m2", "property": "plasma frequency and Fermi velocity", "method": {"name": "r²SCAN", "program": "The DFT code and BoltzTraP2 26.3.1", "known_error": "In our tests on 28 metals, its plasma frequencies missed the measured ones by 13% in the median and were mostly too high, most of all in the magnets Fe and FeSn, at 1.7 and 2.6 times the measured."}, "notes": ["BoltzTraP2 interpolated the bands from 654 irreducible k-points. The sums over the Fermi surface are at 300 K, without spin–orbit coupling. The plasma frequency is Drude's, unscreened. All electrons are taken to have one mean free path λ, which isn't calculated. Correlations that make electrons heavier are left out."], "structure": {"cell": {"a": 4.465, "c": 10.327}, "sites": [["Sr", "2g", 0, 0.5, 0.2593], ["Mg", "1a", 0, 0, 0], ["Ni", "1c", 0.5, 0.5, 0.5], ["Ni", "1d", 0, 0, 0.5], ["Ni", "2g", 0, 0.5, 0.8689], ["Sn", "1b", 0.5, 0.5, 0], ["Sn", "2g", 0, 0.5, 0.6199]], "relaxed_in": "r²SCAN", "starting_structure": "a calculated one from the Alexandria database"}, "values": {"plasma_frequency_eV": 3.96, "rms_fermi_velocity_1e5_m_per_s": 4.32, "resistivity_times_mean_free_path_1e-16_ohm_m2": 14.5, "lowest_plasma_frequency_eV": 3.25, "highest_plasma_frequency_eV": 4.28, "resistivity_times_mean_free_path_along_best_axis_1e-16_ohm_m2": 12.0, "resistivity_times_mean_free_path_along_worst_axis_1e-16_ohm_m2": 24.2}, "ground_state": {"method": "r²SCAN", "program": "dft", "energy_above_hull_meV_per_atom": 77, "magnetic_order": "none"}, "notes_on_the_results": {"notes": ["The plasma frequency is 4.28 eV in the ab plane and 3.25 along c, with a root mean square of 3.96. On their own k-mesh, these sums have 0.66 states per eV and atom at the Fermi level.", "The resistivity times λ is 12.0 × 10⁻¹⁶ Ω m² in the ab plane and 24.2 along c, with a harmonic mean of 14.5."]}, "run_times": {"this_property": ["r²SCAN single point with band energies (10 atoms, 256 k-points, bands at 50 k-points): 37 s on 4 vCPUs (AMD EPYC).", "r²SCAN single point with band energies, 6 runs (10 atoms, 256 k-points): from 16 s (bands at 252 k-points) to 42 s (bands at 320 k-points) on 16 vCPUs (AMD EPYC), summing to 3.0 min.", "BoltzTraP2, band interpolation and Boltzmann transport, 4 runs (10 atoms, 8 bands): from 4 s (50 irreducible k-points) to 6 s (654 irreducible k-points) on 4 vCPUs (Intel Xeon), summing to 19 s.", "Together these used 53 vCPU-minutes."]}}